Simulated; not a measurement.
{"formula": "La6Sb3AsP2", "space_group": "C2/m", "property": "plasma frequency and Fermi velocity", "method": {"name": "r²SCAN+rVV10", "program": "The DFT code and BoltzTraP2 26.3.1", "known_error": "In our tests on 28 metals, its plasma frequencies missed the measured ones by 13% in the median and were mostly too high, most of all in the magnets Fe and FeSn, at 1.7 and 2.6 times the measured."}, "notes": ["BoltzTraP2 interpolated the bands from 1171 irreducible k-points. The sums over the Fermi surface are at 300 K, without spin–orbit coupling. The plasma frequency is Drude's, unscreened. All electrons are taken to have one mean free path λ, which isn't calculated. Correlations that make electrons heavier are left out."], "caution": "Some of these results are doubtful; see the notes after them.", "values": {"plasma_frequency_eV": 1.02, "rms_fermi_velocity_1e5_m_per_s": 4.11, "resistivity_times_mean_free_path_1e-16_ohm_m2": 202, "lowest_plasma_frequency_eV": 0.95, "highest_plasma_frequency_eV": 1.07, "resistivity_times_mean_free_path_along_best_axis_1e-16_ohm_m2": 186, "resistivity_times_mean_free_path_along_worst_axis_1e-16_ohm_m2": 228}, "structure": {"cell": {"a": 19.481, "b": 4.447, "c": 8.949, "beta": 103.77}, "sites": [["La", "4i", 0.164, 0, 0.5954], ["La", "4i", 0.1712, 0, 0.0722], ["La", "4i", 0.495, 0, 0.257], ["Sb", "2a", 0, 0, 0], ["Sb", "4i", 0.3339, 0, 0.6672], ["As", "2c", 0, 0, 0.5], ["P", "4i", 0.3328, 0, 0.166]], "relaxed_in": "r²SCAN+rVV10", "starting_structure": "a calculated one from the Alexandria database"}, "ground_state": {"method": "r²SCAN+rVV10", "program": "dft", "energy_above_hull_meV_per_atom": 26, "magnetic_order": "none"}, "notes_on_the_results": {"notes": ["The plasma frequency is 1.07 eV at 17° from [101], 1.04 along b and 0.95 at 24° from [10−1], with a root mean square of 1.02. On their own k-mesh, these sums have 0.074 states per eV and atom at the Fermi level.", "The resistivity times λ is 186 × 10⁻¹⁶ Ω m² at 13° from [101], 198 along b and 228 at 26° from c, with a harmonic mean of 202.", "In this method it has few carriers, whose number rests on a slight overlap of the bands, so these figures are only rough."]}, "run_times": {"this_property": ["r²SCAN+rVV10 single point with band energies, 7 runs (12 atoms, 135 k-points): from 20 s (bands at 69 k-points) to 76 s (bands at 1,171 k-points) on 16 vCPUs (AMD EPYC), summing to 4.2 min.", "BoltzTraP2, band interpolation and Boltzmann transport, 4 runs (12 atoms, 7 bands): from 4 s (69 irreducible k-points) to 8 s (1,171 irreducible k-points) on 4 vCPUs (AMD EPYC), summing to 20 s.", "Together these used 69 vCPU-minutes."]}}